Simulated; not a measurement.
{"formula": "CoNi6Rh", "space_group": "P4/mmm", "property": "Bader charges", "method": {"name": "r²SCAN, with Bader's analysis of the density", "program": "our DFT code", "known_error": "In our tests on over 100 crystals, our DFT code's and VASP's mean charges of an element differed by 0.01 e in the median, and by about 0.3 e at most, in perchlorates, where our DFT code's match a calculation with all the electrons."}, "notes": ["Sites are numbered by element in the order of the structure's list, and are given only where an element's atoms differ by 0.05 e or more.", "A Bader charge is not an oxidation state: in a salt it's usually smaller, and in an alloy it also counts how the atoms share the space.", "Our own script averages the atoms' charges, and gives any maximum of the density on a bond between two like atoms of a non-metal or metalloid to those atoms.", "Electrons between the atoms, as in an electride, count as an atom's unless the density has a maximum there.", "The remaining notes are on the crystal's structure and ground state.", "r²SCAN puts the magnetic metals Cr, Fe and Co too low in energy beside many of their compounds, so one that has been made can seem unstable, most of all where that element is among its competing phases.", "r²SCAN can give a metal moments that are too large, or that the real one lacks, and can choose the wrong order."], "caution": "The crystal's structure or ground state is in some doubt; see the notes after the results.", "structure": {"cell": {"a": 3.564, "c": 6.979}, "sites": [["Co", "1a", 0, 0, 0], ["Ni", "1c", 0.5, 0.5, 0], ["Ni", "1d", 0.5, 0.5, 0.5], ["Ni", "4i", 0, 0.5, 0.2406], ["Rh", "1b", 0, 0, 0.5]], "relaxed_in": "r²SCAN", "starting_structure": "a calculated one from the Alexandria database"}, "values": {"mean_charges_e": {"Co": 0.23, "Ni": 0.02, "Rh": -0.33}, "charges_of_unlike_sites_e": {"Ni1": -0.07, "Ni2": 0.1, "Ni3": 0.02}, "mean_basin_volumes_Å3": {"Co": 10.4, "Ni": 10.6, "Rh": 14.4}}, "ground_state": {"method": "r²SCAN", "program": "our DFT code", "energy_above_hull_meV_per_atom": 18, "magnetic_order": "ferromagnetic"}, "notes_on_the_results": {"notes": ["The remaining notes are on the crystal's structure and ground state.", "The ground state leaves out spin–orbit coupling, which is strong on Rh, and can change or remove the moments, and with them the order and any gap."]}, "run_times": {"this_property": ["Our DFT code, r²SCAN single point with Bader charges (8 atoms, 968 k-points, spin-polarised): 2.0 min on 4 vCPUs (Intel Xeon)."]}}